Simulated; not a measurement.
{"property": "adsorption energy", "adsorbate": "benzotriazole", "adsorbate_name": "benzotriazole", "adsorbate_formula": "C6H5N3", "surface": "bare θ-TaN(0001), ending in Ta", "series": ["Adsorption of aromatic rings on bare θ-TaN(0001), ending in Ta, changing the ring"], "definition": "The energy of the slab with one adsorbate, less those of the relaxed clean slab and the free adsorbate, so that a negative one means binding. It has no zero-point, thermal or spin–orbit term.", "method": "Plane-wave PAW DFT, with a dipole correction and Gaussian smearing of 0.2 eV, extrapolated to none. r²SCAN+rVV10 relaxed the slabs at a cutoff of 570 eV with a shifted 2×2 mesh, and their energies are single points with a shifted 3×3 mesh. rev-vdW-DF2 and vdW-DF2 each relaxed the lowest structure and its references again, with no search of its own (so a looser form may be lower in it) and with the slab scaled to its own lattice, at 510 eV (570 for vdW-DF2). The free adsorbate is in a box, at Γ with 0.01 eV of smearing, relaxed from a conformer that the learned potential OrbMol chose. The DFT code's cutoffs are the middle of a smooth edge, and its single points have its search for lower electronic states. The slab's runs have no spin.", "slab": "The slab was cut from the bulk crystal, with 7 atomic layers, and Ta outermost on both sides. The lowest 3 are held at the bulk's places. Its cell has 48 Ta and 36 N, and one adsorbate on one side, which is 1.12 per nm².", "search": "The learned potential PET-MAD with D3 and another learned potential proposed poses from 240 starts and 64 further moves. DFT took a few steps in 10 trials, and went on to relax 2. The search was for the whole molecule, and didn't look for its reactions, whose products may lie much lower. Starts were put in contact, so a barrier may lie between the gas and a structure here.", "known_errors": "Against 5 measured energies of small molecules on RuO₂, IrO₂ and TiN, r²SCAN+rVV10 failed our check. It missed them by 0.47 eV on average (41% of their mean), mostly binding too strongly. The other methods' errors in the energies were 31% in rev-vdW-DF2, 17% in vdW-DF2 and 36% in RPBE. Against the RPA on its own structures, on Cu, Ru, Mo and TiN, r²SCAN+rVV10 bound molecules more strongly by 0.42 eV on average (44%, in 38 cases), and atoms and radicals by 0.45 eV (12%, in 17). rev-vdW-DF2 did so by 21% and 13%. In 70 random cases, two searches that were at least as thorough as this one differed by over 0.05 eV in five (by up to 1.2 eV, or about 50%), and in a sixth only one of them found a minimum with the molecule whole. So a lower structure is missed in a few per cent or more. In 25 cases, 1.3 to 2 times the area moved the energy by 0.02 eV on average (1%), and 0.19 at most. On ten metallic faces two more held layers moved CO's and O's energies by 0.06 eV on average (2%), and by 0.13 at most.", "notes": ["θ-TaN has the structure of WC, and isn't the usual hexagonal phase, ε. Barrier films are mostly cubic or amorphous.", "The energies here count from a higher, metastable form."], "adsorption_energy_eV": {"r²SCAN+rVV10": -5.56, "rev-vdW-DF2": -4.88, "vdW-DF2": -2.65}, "agreement": "The 3 functionals agree on the sign. They span 2.91 eV, or 52% of r²SCAN+rVV10's value.", "log10_of_the_desorption_rate_per_s": {"about": "Only an estimate, which takes the binding energy for the barrier. Its prefactor of 1e16 per second is assumed, and could be off by two or three powers of ten. Each 0.1 eV of error in the energy is about another, and r²SCAN+rVV10 mostly binds too strongly, so the true rate is probably higher, and may lie outside the range. A reaction may come first.", "150 °C": {"r²SCAN+rVV10": -50, "range_over_the_functionals": [-50, -16]}, "300 °C": {"r²SCAN+rVV10": -33, "range_over_the_functionals": [-33, -7]}}, "in_r²SCAN+rVV10": {"geometry": {"about": "A bond here is a distance within 0.4 Å of the sum of two covalent radii, or 0.3 Å with H.", "binding": "2 of its N are each bonded to 2 Ta of the surface; 4 of its C are each bonded to 1 Ta of the surface; 1 of its N is bonded to 1 Ta of the surface; 2 of its C are each bonded to 3 Ta of the surface; 1 of its H is bonded to 1 Ta of the surface.", "bonds_to_the_surface": {"adsorbate N (which had bonds to 2 N) to surface Ta (which had 3 N among its neighbours)": {"ang": [2.08, 2.44], "bond_index_ICOBI": [0.6, 0.23]}, "adsorbate C (which had bonds to 2 C and 1 H) to surface Ta (which had 3 N among its neighbours)": {"ang": [2.15, 2.21, 2.43, 2.43, 2.47, 2.51, 2.58, 2.78], "bond_index_ICOBI": [0.57, 0.54, 0.26, 0.3, 0.29, 0.28, 0.25, 0.21]}, "adsorbate C (which had bonds to 2 C and 1 N) to surface Ta (which had 3 N among its neighbours)": {"ang": [2.21, 2.45], "bond_index_ICOBI": [0.29, 0.3]}, "adsorbate N (which had bonds to 1 C and 1 N) to surface Ta (which had 3 N among its neighbours)": {"ang": [2.17, 2.43], "bond_index_ICOBI": [0.42, 0.35]}, "adsorbate N (which had bonds to 1 C, 1 H and 1 N) to surface Ta (which had 3 N among its neighbours)": {"ang": [2.32], "bond_index_ICOBI": [0.37]}, "adsorbate H (which had bonds to 1 C) to surface Ta (which had 3 N among its neighbours)": {"ang": [2.26], "bond_index_ICOBI": [0.06]}}, "height_of_its_lowest_N_over_the_outermost_Ta_ang": 1.57, "its_most_changed_bonds_free_and_adsorbed_ang": {"N–N": [[1.288, 1.445], [1.359, 1.479]], "C–C": [[1.382, 1.507], [1.38, 1.492], [1.409, 1.513], [1.396, 1.461]], "C–N": [[1.358, 1.457], [1.376, 1.417]]}, "largest_move_in_the_slab_but_for_H_ang": {"Ta": 0.16}, "shortest_distance_to_its_periodic_images_ang": 4.77}, "parts_of_the_energy_eV": {"straining_the_slab": 0.5, "straining_the_adsorbate": 5.55, "between_its_periodic_images_without_the_slab": 0.01, "joining_the_two_in_those_shapes": -11.62}, "rVV10's_term_within_the_whole_eV": -0.95, "bader_charges_e": {"net_on_the_adsorbate's_atoms": -2.77, "at_its_closest_bonds_before_and_after": {"adsorbate N (which had bonds to 1 C, 1 H and 1 N)": [-0.84, -0.81], "adsorbate C (which had bonds to 2 C and 1 N)": [0.41, 0.2], "adsorbate N (which had bonds to 1 C and 1 N)": [-0.53, -0.84], "adsorbate N (which had bonds to 2 N)": [-0.05, -0.58]}}, "dipole_of_the_free_adsorbate_debye": 4.06, "work_function_clean_and_covered_eV": [5.23, 3.72], "d_band_centre_of_the_clean_site_from_the_fermi_level_eV": {"Ta": 1.42}, "structure": {"about": "In Å, from the slab's nearest atom, with z along the outward normal.", "cell_ang": [[10.15, 0.0, 0.0], [-5.075, 8.79, 0.0], [0.0, 0.0, 30.0]], "adsorbate": ["C 0.11 5.93 2.12", "C -1.38 5.77 1.91", "C -2.04 4.45 2.22", "C -1.11 3.36 2.08", "N -1.46 1.94 2.11", "N -0.22 1.34 1.58", "N 0.91 2.22 1.76", "C 0.31 3.44 2.15", "C 0.93 4.73 1.82", "H 0.45 6.63 2.88", "H -1.93 6.63 2.33", "H -2.81 4.42 2.99", "H -1.65 1.56 3.04", "H 2.00 4.82 2.15"], "nearest_atoms_of_the_slab": ["Ta 0.00 0.00 0.00", "Ta 0.07 6.06 -0.02", "Ta 0.11 3.14 -0.04", "Ta -2.49 4.55 0.06", "Ta 2.65 4.59 -0.01", "Ta -2.52 1.55 0.09", "Ta 2.57 1.62 0.08", "Ta -2.50 7.48 0.01", "N 0.90 1.60 -1.43", "N 0.90 4.56 -1.47", "N -1.64 6.03 -1.46", "Ta 2.59 7.49 -0.04", "N -1.64 3.08 -1.45", "N -1.65 0.13 -1.47", "Ta 0.04 8.99 -0.01"]}}, "as_the_other_functionals_relaxed_it": {"rev-vdW-DF2": {"lattice_longer_by_percent": 0.3, "binding": "2 of its N are each bonded to 2 Ta of the surface; 4 of its C are each bonded to 1 Ta of the surface; 1 of its N is bonded to 1 Ta of the surface; 1 of its C is bonded to 2 Ta of the surface; 1 of its C is bonded to 3 Ta of the surface.", "bond_from_its_N_to_Ta_ang": 2.1}, "vdW-DF2": {"lattice_longer_by_percent": 2.7, "binding": "2 of its N are each bonded to 2 Ta of the surface; 5 of its C are each bonded to 1 Ta of the surface; 1 of its N is bonded to 1 Ta of the surface; 1 of its C is bonded to 2 Ta of the surface.", "bond_from_its_N_to_Ta_ang": 2.12}}, "orbital_levels_from_the_vacuum_eV": {"about": "An empty level within 1.2 eV of the vacuum is left out.", "r²SCAN+rVV10": {"free_adsorbate": {"highest_filled": -6.32, "lowest_empty": -2.14}}}, "runs_below": "They are those on the slab with its adsorbate, and any that ran out of memory. The references' had like inputs, and are left out with their warnings. The first steps were stopped after six on purpose, which the DFT code can call a failure.", "run_times": ["relaxations with a learned potential, and not DFT (98 atoms): 33 s on one shared H100.", "search for poses with the learned potential PET-MAD-S 1.6.0 and D3 (98 atoms): 645 s on 16 vCPUs (Intel Xeon).", "r²SCAN+rVV10 first steps from several poses in the DFT code, 3 runs (98 atoms): 442 to 2,795 s each on 8 vCPUs (AMD EPYC, Intel Xeon).", "r²SCAN+rVV10 relaxation, 2 runs (98 atoms): 258 to 860 s each on 8 vCPUs (AMD EPYC, Intel Xeon).", "run in the DFT code that needed more memory, 2 runs: 762 to 1,633 s each on 8 vCPUs (AMD EPYC, Intel Xeon).", "r²SCAN+rVV10 single point (98 atoms): 557 s on 16 vCPUs (AMD EPYC).", "rev-vdW-DF2 relaxation (98 atoms): 223 s on 8 vCPUs (AMD EPYC).", "rev-vdW-DF2 single point (98 atoms): 209 s on 8 vCPUs (AMD EPYC).", "vdW-DF2 relaxation (98 atoms): 1,083 s on 8 vCPUs (Intel Xeon).", "vdW-DF2 single point (98 atoms): 537 s on 8 vCPUs (Intel Xeon)."]}